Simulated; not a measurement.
{"formula": "FeRuRhGa", "space_group": "F-43m", "property": "Mössbauer parameters", "of": {"nucleus": "99Ru"}, "method": {"name": "r²SCAN", "program": "dft", "known_error": "In our tests its isomer shifts missed 11 measured ones by 0.06 mm/s on average, of a range of 1.9."}, "notes": ["The parameters are for atoms at rest. Velocities are for the γ ray of 89.4 keV.", "The hyperfine field rests on the calculated magnetic order, leaves out its orbital and dipolar parts, which can be as large, and isn't given as a value. In our tests on two oxides, with parallel spins, it was 0.9 and 2.9 times the measured one.", "The isomer shift is against Ru metal, from the density at the nucleus by a straight line that is fitted to the measured shifts of 11 sites. Four of those are complex ions, which we calculated in salts of our own choice.", "The remaining notes are on the crystal's structure and ground state.", "r²SCAN can give a metal moments that are too large, or that the real one lacks, and can choose the wrong order."], "structure": {"cell": {"a": 5.97}, "sites": [["Fe", "4a", 0, 0, 0], ["Ru", "4c", 0.25, 0.25, 0.25], ["Rh", "4d", 0.75, 0.75, 0.75], ["Ga", "4b", 0.5, 0.5, 0.5]], "relaxed_in": "r²SCAN", "starting_structure": "a calculated one from the Alexandria database"}, "values": {"sites": {"Ru": {"isomer_shift_mm_per_s": -0.49, "quadrupole_coupling_mm_per_s": 0, "contact_hyperfine_field_T": null}}}, "ground_state": {"method": "r²SCAN", "program": "dft", "energy_above_hull_meV_per_atom": 0, "magnetic_order": "ferromagnetic"}, "notes_on_the_results": {"notes": ["At Ru the calculation gives a contact hyperfine field of −43.2 T, counted as positive along the crystal's net spin moment.", "By Löwdin's projections, Ru's d orbitals hold 7.56 electrons. These counts move charge from anions to cations, so they compare only between sites with like neighbours, and to about 0.03 electron."]}, "run_times": {"this_property": ["r²SCAN single point with electric field gradients (4 atoms, 27×27×27 k-mesh, spin-polarised): 51 s on 16 vCPUs (AMD EPYC).", "r²SCAN single point with electric field gradients (4 atoms, 19×19×19 k-mesh, spin-polarised): 94 s on 4 vCPUs (Intel Xeon).", "r²SCAN single point (4 atoms, 16×16×16 k-mesh, spin-polarised): 59 s on 4 vCPUs (AMD EPYC).", "Together these used 24 vCPU-minutes."]}}